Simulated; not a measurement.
{"material": "amorphous Hf₇₈La₂₂ oxynitride with 44% N", "family": "amorphous high-κ oxides", "design": {"base": "Hf", "second": "La", "second_percent": 22, "third": null, "third_percent": 0, "fourth": null, "fourth_percent": 0, "nitrogen": 44}, "nominal_atomic_percent": {"Hf": 30.6, "La": 8.63, "N": 26.74, "O": 34.03}, "method": "One cell of this glass, which learned potentials quenched from the melt and DFT then relaxed. One cell's values scatter about the glass's. Springs kept the hot anions from pairing. So fast a quench leaves more disorder than a real glass has, and the composition may really crystallise or unmix. VASP then calculated the cells in r²SCAN+rVV10 at one k-point, without spin. A cell counts as relaxed if no force is over 0.15 eV/Å. A learned potential proposes how the ions follow a strain or a field, and directions in which it slides are pinned. That can leave one cell's modulus a fifth too high. The moduli are Voigt's averages, an upper bound. Neighbours are counted within 1.32 times the cation's usual distance to its three nearest anions, and their means are over the cations. The mean bond length averages each kind of bond's median. The formation energy is from the elements' crystals and molecules, whose runs had their own cutoff and k-meshes, with no correction. The electrons' responses are plain r²SCAN's. The spectrum is of independent electrons on a finer mesh, with the empty bands raised by HSE06's shift. Tauc's line is fitted where α is 30,000 to 200,000 per cm, and no gap is given where it ends well below the cells' lowest transitions. The index is at 633 nm, from ε∞ in a finite field, with that spectrum's dispersion.", "check_against_measurements": {"summary": "Against measurements on dense films and bulk glasses of oxides and oxynitrides, this method's mean error, and its root-mean-square error in a change, were: density 1% low and 5% (45 cases); Young's modulus 18% low and 21% (29 cases); index 1% high and 3% (34 cases); dielectric constant κ 3% low and 37% (76 cases); Tauc gap 13% low and 23% (31 cases, and 1 with no value). Over amorphous materials of all sorts, they were 1% high and 2% for 50 bond lengths, and 1% high and 13% for 53 coordination numbers. No formation energy or thermal conductivity was compared.", "properties": {"density": {"bar": "met", "least_change_taken_as_resolved": "12%"}, "Young's modulus": {"bar": "missed, with an error in a change of 21% (23% among films), against a bar of 11% and 64% for predicting no change", "least_change_taken_as_resolved": "26%"}, "refractive index": {"bar": "missed, with an error in a change of 4.1% among films, against a bar of 3.5% and 19% for predicting no change", "least_change_taken_as_resolved": "7%"}, "dielectric constant κ": {"bar": "missed, with an error in a change of 37% (45% among films), against a bar of 15% and 90% for predicting no change", "least_change_taken_as_resolved": "57%"}, "Tauc gap": {"bar": "missed, with an error in a change of 23%, against a bar of 9% and 39% for predicting no change", "least_change_taken_as_resolved": "26%"}, "mean bond length": {"bar": "missed, with an error in a change of 2.7% among films, against a bar of 2% and 22% for predicting no change", "least_change_taken_as_resolved": "4%"}, "mean coordination number": {"bar": "missed, with an error in a change of 13% (15% among films), against a bar of 10% and 69% for predicting no change", "least_change_taken_as_resolved": "17%"}}}, "atoms_in_the_cell": {"Hf": 30, "La": 8, "N": 26, "O": 33}, "density_g_per_cm3": 8.85, "youngs_modulus_gpa": 116.661, "mean_coordination": 5.842, "mean_bond_length_angstrom": 2.211, "formation_energy_ev_per_atom": -2.789, "bulk_modulus_gpa": 111.802, "shear_modulus_gpa": 43.987, "failures": [], "structure_from_the_learned_potential": {"cubic_cell_side_angstrom": 11.141, "positions_angstrom": {"Hf": [[4.758, 3.682, 10.547], [10.333, 6.746, 5.114], [3.363, 5.71, 1.829], [8.962, 9.991, 2.169], [5.947, 0.666, 3.669], [9.521, 6.77, 1.943], [9.507, 1.048, 10.336], [6.287, 4.373, 1.992], [10.364, 3.737, 7.7], [3.153, 0.86, 5.038], [8.586, 1.844, 2.228], [3.58, 3.616, 7.74], [6.307, 6.67, 4.513], [4.554, 9.296, 2.481], [3.003, 6.458, 4.703], [1.15, 10.802, 0.539], [3.554, 1.61, 1.712], [4.67, 6.265, 7.566], [1.596, 7.437, 7.299], [8.236, 6.705, 7.524], [1.645, 3.725, 5.301], [1.623, 2.586, 10.392], [3.972, 0.744, 9.105], [6.592, 7.433, 1.352], [8.836, 4.053, 4.496], [5.183, 3.496, 4.961], [0.081, 0.859, 4.007], [1.053, 5.683, 10.49], [10.577, 8.584, 9.238], [8.336, 0.761, 5.606]], "La": [[3.457, 8.499, 10.274], [5.262, 9.64, 6.688], [0.822, 0.351, 7.524], [1.252, 8.932, 3.346], [7.302, 9.584, 10.121], [0.441, 3.801, 2.227], [8.866, 4.63, 10.626], [7.054, 3.06, 7.788]], "N": [[3.339, 7.625, 2.943], [9.975, 2.499, 3.545], [8.037, 0.156, 3.607], [2.71, 5.449, 6.612], [8.357, 0.196, 0.72], [6.286, 8.198, 3.176], [4.615, 10.501, 4.409], [8.651, 4.9, 8.243], [1.226, 7.444, 5.212], [5.186, 5.188, 3.673], [0.684, 6.941, 8.992], [10.663, 5.788, 0.643], [1.684, 2.1, 3.939], [8.439, 8.353, 1.014], [10.912, 10.761, 2.316], [0.307, 3.958, 9.464], [7.288, 3.094, 3.268], [7.829, 5.678, 1.696], [2.182, 4.972, 3.537], [3.423, 2.818, 5.848], [5.051, 2.503, 8.747], [8.151, 6.06, 5.323], [4.044, 5.118, 9.201], [5.316, 8.814, 0.563], [5.513, 4.556, 6.682], [3.674, 1.913, 10.853]], "O": [[3.406, 0.179, 7.033], [5.255, 10.326, 9.031], [1.542, 10.735, 4.924], [9.961, 7.567, 6.886], [10.098, 5.362, 3.455], [5.187, 0.324, 1.846], [0.736, 9.274, 7.8], [9.458, 10.453, 9.289], [10.079, 8.106, 3.457], [3.444, 8.001, 7.893], [8.711, 7.757, 9.272], [10.806, 4.855, 5.911], [6.345, 7.447, 7.835], [9.175, 2.254, 8.793], [6.684, 3.595, 0.012], [2.151, 4.241, 0.47], [2.433, 6.816, 0.423], [4.4, 1.998, 3.632], [0.323, 9.145, 10.965], [10.258, 0.316, 5.735], [2.714, 10.386, 1.787], [6.341, 1.812, 5.495], [7.379, 10.675, 6.742], [0.345, 0.935, 10.167], [8.797, 2.821, 6.117], [9.621, 2.663, 0.637], [4.775, 7.33, 5.634], [2.557, 10.64, 10.066], [4.364, 3.559, 1.559], [5.173, 5.871, 0.858], [0.556, 2.577, 6.653], [1.505, 1.696, 1.168], [2.35, 2.094, 8.56]]}}, "structure_relaxed_by_dft": {"cubic_cell_side_angstrom": 11.135, "positions_angstrom": {"Hf": [[4.779, 3.678, 10.559], [10.322, 6.776, 5.056], [3.372, 5.678, 1.796], [8.972, 9.956, 2.197], [5.951, 0.644, 3.673], [9.517, 6.762, 1.902], [9.508, 1.067, 10.339], [6.319, 4.347, 1.982], [10.352, 3.737, 7.664], [3.174, 0.847, 5.074], [8.598, 1.832, 2.251], [3.58, 3.59, 7.735], [6.3, 6.685, 4.53], [4.539, 9.289, 2.472], [2.995, 6.47, 4.677], [1.141, 10.817, 0.571], [3.544, 1.619, 1.747], [4.621, 6.25, 7.554], [1.532, 7.424, 7.291], [8.237, 6.735, 7.503], [1.662, 3.722, 5.266], [1.621, 2.583, 10.387], [3.97, 0.734, 9.128], [6.576, 7.412, 1.344], [8.896, 4.068, 4.538], [5.201, 3.502, 4.928], [0.09, 0.885, 4.05], [1.07, 5.684, 10.46], [10.549, 8.6, 9.284], [8.315, 0.738, 5.625]], "La": [[3.431, 8.51, 10.261], [5.224, 9.591, 6.724], [0.815, 0.328, 7.533], [1.265, 8.974, 3.38], [7.303, 9.626, 10.155], [0.438, 3.805, 2.199], [8.888, 4.581, 10.586], [7.037, 3.08, 7.768]], "N": [[3.305, 7.624, 2.917], [9.988, 2.527, 3.557], [8.05, 0.15, 3.614], [2.683, 5.447, 6.589], [8.377, 0.17, 0.72], [6.283, 8.197, 3.173], [4.597, 10.49, 4.435], [8.656, 4.929, 8.214], [1.206, 7.439, 5.182], [5.218, 5.211, 3.636], [0.62, 6.934, 8.985], [10.663, 5.763, 0.614], [1.72, 2.088, 3.903], [8.415, 8.355, 0.995], [10.915, 10.79, 2.362], [0.311, 3.943, 9.441], [7.296, 3.068, 3.288], [7.835, 5.673, 1.677], [2.206, 4.952, 3.51], [3.437, 2.835, 5.832], [5.048, 2.498, 8.758], [8.146, 6.069, 5.302], [4.02, 5.095, 9.192], [5.301, 8.806, 0.566], [5.512, 4.566, 6.655], [3.668, 1.927, 10.873]], "O": [[3.412, 0.184, 7.063], [5.238, 10.294, 9.06], [1.534, 10.763, 4.989], [9.983, 7.549, 6.854], [10.104, 5.389, 3.425], [5.184, 0.317, 1.861], [0.728, 9.26, 7.848], [9.489, 10.476, 9.264], [10.065, 8.133, 3.416], [3.396, 7.985, 7.89], [8.676, 7.794, 9.243], [10.751, 4.823, 5.837], [6.316, 7.424, 7.77], [9.129, 2.312, 8.839], [6.717, 3.569, 0.012], [2.154, 4.245, 0.468], [2.456, 6.804, 0.386], [4.43, 1.99, 3.646], [0.307, 9.144, 11.018], [10.237, 0.331, 5.783], [2.723, 10.384, 1.794], [6.359, 1.815, 5.501], [7.348, 10.603, 6.7], [0.347, 0.937, 10.178], [8.821, 2.806, 6.148], [9.658, 2.64, 0.659], [4.728, 7.328, 5.621], [2.544, 10.652, 10.083], [4.377, 3.551, 1.569], [5.186, 5.821, 0.814], [0.577, 2.576, 6.629], [1.507, 1.698, 1.166], [2.357, 2.086, 8.565]]}}, "run_times": ["melt and quench on the learned potential PET-MAD-S 1.6 (with VASP's single points, to correct its pressure), 6 runs (97 to 102 atoms): 5,742 to 6,956 s each on 4 vCPUs (AMD EPYC).", "r²SCAN+rVV10 relaxation in VASP, 6 runs (97 to 102 atoms): 597 to 1,712 s each on 16 vCPUs (AMD EPYC, Intel Xeon).", "r²SCAN response to a field in VASP, 4 runs (97 to 102 atoms): 1,560 to 3,828 s each on 16 vCPUs (AMD EPYC, Intel Xeon).", "r²SCAN response to a field in VASP (again, by damped steps, as the Born charges had missed their sum rule), 2 runs (99 to 102 atoms): 4,173 to 4,645 s each on 16 vCPUs (AMD EPYC).", "r²SCAN+rVV10 force constants in VASP, 4 runs (97 to 102 atoms): 956 to 1,288 s each on 16 vCPUs (AMD EPYC, Intel Xeon).", "r²SCAN+rVV10 elastic constants in VASP, 6 runs (97 to 102 atoms): 1,388 to 2,370 s each on 16 vCPUs (AMD EPYC, Intel Xeon).", "HSE06 levels in VASP, 4 runs (97 to 102 atoms): 343 to 419 s each on 16 vCPUs (AMD EPYC, Intel Xeon).", "r²SCAN optical spectrum in VASP, 4 runs (97 to 102 atoms): 652 to 1,138 s each on 16 vCPUs (AMD EPYC, Intel Xeon)."]}